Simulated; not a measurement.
{"formula": "Ca5PuN4", "space_group": "C2/m", "property": "relaxed structure and formation energy", "method": {"name": "r²SCAN", "program": "dft", "known_error": "On compounds of Pa to Cm in our tests, with or without rVV10, it missed over 50 measured formation enthalpies by 0.07 to 0.08 eV per atom and 147 volumes by 2.2% on average."}, "notes": ["A learned potential took the relaxation's first steps, and DFT finished it. No distortion of lower symmetry was looked for, except any that an order of spins or orbitals brings, so the crystal may be unstable against one.", "The values with spin–orbit coupling rest on a further run, with no atom moved and the spins started along c. All the others leave it out. With Pa to Cm we haven't tested the coupling's effect on the formation energy against measurement, and it can differ much between functionals and between programs.", "The hull is built from a list of measured and predicted phases of these elements, in the same method. Most of those were relaxed by a learned potential and then loosely by DFT, which in a few left the potential's cell as it was.", "In our tests the cohesive energies of Th to Cm missed by up to 1 eV per atom.", "The density takes Pu's mass number as 244.", "A label such as Ca1 counts that element's sites, in the structure's order.", "The formation energy is relative to fcc Ca, distorted δ-Pu (not its usual form, antiferromagnetic in r²SCAN, unlike the real metal) and N₂ molecules.", "Our list of phases has no other structure of this formula, so none was compared.", "A partly filled 5f shell has several states in r²SCAN, and a calculation can end in one that is up to 0.1 eV per atom above the lowest, with another gap and another ranking of the magnetic orders.", "The moments on plutonium are the spins alone, without the orbital moment, which opposes the spin and is usually as large or larger. The real moments on plutonium, and their order, may be quite different, or they may vanish.", "Plutonium has no stable isotope, so this crystal is radioactive.", "Its two gaps alone don't show whether spin–orbit coupling has inverted the bands.", "With spin–orbit coupling a gap in r²SCAN is usually too narrow, unless the bands are inverted, so it needn't be nearer the real one than the gap without.", "r²SCAN can choose the wrong magnetic order, or give one to a crystal that really has none."], "caution": "Some of these results are doubtful; see the notes after them.", "values": {"formation_energy_eV_per_atom": -1.072, "energy_above_hull_meV_per_atom": 46, "cohesive_energy_eV_per_atom": 4.35, "band_gap_eV": 0.57, "gap_is_direct": false, "least_direct_gap_eV": 0.61, "density_g_per_cm3": 4.35, "volume_Å3_per_atom": 19.09, "magnetic_order": "antiferromagnetic", "kind_of_order_is_decided_in_this_method": true, "net_moment_μB_per_formula_unit": 0.0, "formation_energy_with_spin_orbit_eV_per_atom": -1.085, "band_gap_with_spin_orbit_eV": 0.37, "dimensions_of_bonding": 3, "is_polar": false, "nearest_neighbours_Å": {"Pu–N": 2.37, "Ca–N": 2.38}, "neighbours": {"Ca1": "4 N at 2.59 Å [CaN₄ square, angles 86 to 94°]", "Ca2": "4 N (2 at 2.40, 1 at 2.50 and 1 at 2.62 Å) [CaN₄, with angles of 89, 95, 96 and 174°]", "Ca3": "3 N (2 at 2.38 and 1 at 2.39 Å) [CaN₃, with angles of 91 and 97°]", "Pu": "6 N (2 at 2.37 and 4 at 2.45 Å) [PuN₆ octahedron]", "N1": "1 Pu at 2.37 Å and 5 Ca (2 at 2.38, 2 at 2.40 and 1 at 2.62 Å)", "N2": "4 Ca (1 at 2.39, 1 at 2.50 and 2 at 2.59 Å) and 2 Pu at 2.45 Å"}, "shortest_distances_of_other_pairs_Å": {"Ca–Ca": 3.19, "Ca–Pu": 3.38, "Pu–Pu": 3.55}, "lowest_mixture_of_other_formulas": [{"formula": "Ca2N", "space_group": "R-3m", "share_of_atoms": 0.6, "formation_energy_eV_per_atom": -0.897, "structure_is_from": "the Materials Project"}, {"formula": "CaPuN2", "space_group": "R-3m", "share_of_atoms": 0.4, "formation_energy_eV_per_atom": -1.448, "structure_is_from": "Alexandria"}], "energy_above_that_mixture_meV_per_atom": 46}, "structure": {"cell": {"a": 15.343, "b": 3.552, "c": 7.172, "beta": 102.3}, "sites": [["Ca", "2a", 0, 0, 0], ["Ca", "4i", 0.3326, 0, 0.6411], ["Ca", "4i", 0.3421, 0, 0.2014], ["Pu", "2c", 0, 0, 0.5], ["N", "4i", 0.1578, 0, 0.5782], ["N", "4i", 0.4988, 0, 0.7357]], "relaxed_in": "r²SCAN", "before_relaxation": {"source": "a calculated one from the Alexandria database", "space_group": "C2/m", "cell": {"a": 15.366, "b": 3.547, "c": 7.201, "beta": 102.32}, "sites": [["Ca", "2a", 0, 0, 0], ["Ca", "4i", 0.3346, 0, 0.6466], ["Ca", "4i", 0.3406, 0, 0.1979], ["Pu", "2c", 0, 0, 0.5], ["N", "4i", 0.151, 0, 0.5705], ["N", "4i", 0.4994, 0, 0.725]]}}, "notes_on_the_results": {"notes": ["Through its 4 N, Ca1 shares edges with 2 Ca and 2 Pu, and corners with 8 Ca (Ca–N–Ca 91 to 93°) and 4 Pu. Through its 4 N, Ca2 shares edges with 3 Ca and 2 Pu, and corners with 9 Ca (Ca–N–Ca 92 to 177°) and 1 Pu. Through its 3 N, Ca3 shares edges with 1 Ca and 2 Pu, and corners with 9 Ca (Ca–N–Ca 91 to 177°). Through its 6 N, Pu shares edges with 10 Ca and 2 Pu, and corners with 6 Ca.", "In its magnetic order, a distortion strains the crystal by up to 0.2%, which is averaged out in the structure that is given.", "Its gap is called direct or indirect in the zone of the magnetic cell, which is twice as large as the crystal's primitive cell and folds its bands. r²SCAN puts the filled 5f levels of plutonium too high and the empty ones too low, so the real gap may be much wider than r²SCAN's.", "A run with spin–orbit coupling can settle in several states, so it was started both afresh and from the saved density of a run without the coupling. The start from the density gives the values with the coupling, since it ended 161 meV per Pu atom below the fresh start, which had no gap, or one under 0.05 eV. These starts can't rule out a still lower state. Each run that read the density was on the DFT code, and its time includes a repeat of the run that saved it."]}, "run_times": {"relaxation_and_ground_state": ["The learned potential PET-OMat, first guess at the structure, which DFT may not use (10 atoms): 8 s on 4 vCPUs (AMD EPYC).", "r²SCAN single point (10 atoms, 60 k-points, spin-polarised): 56 s on 4 vCPUs (Intel Xeon).", "r²SCAN single point, 16 runs (spin-polarised): from 43 s (10 atoms, 288 k-points, light settings) to 18 min (40 atoms, 72 k-points, light settings) on 16 vCPUs (Intel Xeon), summing to 44 min.", "r²SCAN relaxation, 4 runs (spin-polarised): from 3.7 min (10 atoms, 240 k-points, 8 steps) to 22 min (40 atoms, 30 k-points, 11 steps) on 16 vCPUs (Intel Xeon), summing to 35 min.", "r²SCAN single point with band energies, 3 runs (20 atoms, spin-polarised): from 72 s (36 k-points, bands at 13 k-points) to 4.2 min (120 k-points, bands at 195 k-points) on 16 vCPUs (Intel Xeon), summing to 7.8 min.", "r²SCAN+SOC single point with band energies, 3 runs (20 atoms, 36 k-points): from 10 min (bands at 13 k-points) to 31 min (with a search for the band edges over many further k-points) on 16 vCPUs (Intel Xeon), summing to 51 min.", "Together these used 37 vCPU-hours."]}}